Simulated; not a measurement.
{"formula": "MnWO4", "space_group": "P2/c", "property": "the elastic constants, and the bulk, shear and Young's moduli", "method": {"name": "small strains, starting from the crystal as relaxed in PBE", "program": "our DFT code", "run_in": "PBE", "as_run": ["Our DFT code strained the relaxed crystal, in PBE."], "in_general": "The cell is strained slightly along each independent direction, its atoms are relaxed, and the elastic constants are read from the stresses, in the ground state's own method and magnetic order. The moduli are Hill's means for a dense polycrystal at 0 K. They say how a perfect crystal gives at first, and nothing of when it yields or breaks. Our DFT code, VASP or ABINIT gives the forces and stresses, and our own scripts fit the constants to them. Outside our DFT code they also relax the atoms, and they correct VASP's stress for its cutoff."}, "notes": ["Our DFT code strained the relaxed crystal, in PBE."], "structure": {"cell": {"a": 4.793, "b": 5.814, "c": 5.015, "beta": 91.09}, "sites": [["Mn", "2e", 0, 0.1771, 0.25], ["W", "2f", 0.5, 0.6773, 0.25], ["O", "4g", 0.2444, 0.1285, 0.6014], ["O", "4g", 0.2867, 0.3933, 0.0616]], "relaxed_in": "PBE", "starting_structure": "a measured one from the Crystallography Open Database"}, "values": {"bulk_modulus_in_GPa": 119, "shear_modulus_in_GPa": 48, "Young's_modulus_in_GPa": 128}, "notes_on_the_results": {"notes": ["Elastic constants in GPa (atoms relaxed under strains of about 1%, x along a and y in the plane of a and b): C₁₁ = 181, C₁₂ = 74.5, C₁₃ = 92.6, C₂₂ = 160, C₂₃ = 88.9, C₃₃ = 250, C₄₄ = 56.7, C₅₅ = 63.1, C₆₆ = 26.9, C₁₅ = 8.7, C₂₅ = 0.6, C₃₅ = 12.3, C₄₆ = −8.2.", "A polycrystal, by Hill's mean: bulk modulus 119 GPa, shear modulus 48.3 GPa, Young's modulus 128 GPa, Poisson's ratio 0.32."]}, "run_times": {"this_calculation": ["Our DFT code, PBE relaxation in a fixed cell for the elastic constants, 9 runs (48 atoms, 36 k-points, spin-polarised): from 26 s (2 steps) to 5.7 min (11 steps) on 16 vCPUs, summing to 20 min."]}}